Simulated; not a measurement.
{"formula": "AgNiO2", "space_group": "R-3m", "property": "surface energy and work function", "of": {"face": "(0 1 -1 2)", "termination": "O, with AgNi at 0.55 Å beneath it as cut"}, "method": {"name": "r²SCAN on a slab", "program": "dft", "known_error": "In our r²SCAN tests on four faces of Fe and Ni, work functions were 0.25 to 1.0 eV too low, and Fe's mean surface energy matched measurement; other magnets' are untested."}, "notes": ["The slab was started in the crystal's magnetic order, and no other was tried at the face.", "The surface stress is rough: in our test on one face of a metal, it went from 0.8 to 1.9 N/m with the mesh and the thickness.", "The moments are sizes, for each element's outermost atoms, however deep those lie. Each is within a sphere whose radius is about 0.4 of its atom's shortest bond, so a change in that bond at the face changes the value by that alone.", "The cut breaks 10.8 Ag–Ag (2.92 Å) and 10.8 Ni–O (1.95 Å) bonds per nm², for the two new faces together.", "The slab's atoms weren't shaken in DFT, so any distortion that orders the orbitals at the face may have been missed. In our tests with a U on six faces whose ions have a choice of orbitals, shaking lowered two surface energies, by 12 and 23%.", "The slab is bare and stoichiometric. A learned potential (PET-OMat) chose its cut and starting positions, from which r²SCAN relaxed it. A reconstruction may have been missed, and no other thickness was tried.", "The remaining notes are on the crystal's structure and ground state.", "Without a U, r²SCAN can turn an insulating oxide or halide with moments into a metal.", "r²SCAN can give a metal moments that are too large, or that the real one lacks, and can choose the wrong order."], "caution": "Some of these results are doubtful; see the notes after them.", "values": {"surface_energy_J_per_m2": 0.7, "work_function_eV": 5.28, "tensile_surface_stress_averaged_over_directions_N_per_m": 2.6, "outer_atoms_move_out_from_slab_middle_A": {"O": -0.07}, "moment_within_spheres_of_topmost_atoms_μB": {"Ni": 0.85}, "their_moment_within_spheres_in_the_crystal_μB": {"Ni": 0.98}}, "structure": {"cell": {"a": 2.923, "c": 18.343}, "sites": [["Ag", "3a", 0, 0, 0], ["Ni", "3b", 0, 0, 0.5], ["O", "6c", 0, 0, 0.1135]], "relaxed_in": "r²SCAN", "starting_structure": "a measured one from the Crystallography Open Database", "slab": {"atoms": 20, "thickness_A": 12.2, "surface_cell": {"a": 2.92, "b": 6.34, "gamma": 90.0}}}, "ground_state": {"method": "r²SCAN", "program": "dft", "energy_above_hull_meV_per_atom": 0, "magnetic_order": "ferromagnetic", "kind_of_order_is_decided_in_this_method": false}, "notes_on_the_results": {"notes": ["In r²SCAN+U (U = 2.4 eV on Ni) the crystal is a metal. Here it's relaxed and cut without the U, which our slabs keep only for closed shells, or for magnets with a clear gap. The slab's d or f electrons may still have settled in other orbitals than the crystal's, which isn't checked directly.", "The remaining notes are on the crystal's structure and ground state.", "The magnetic order is undecided, since the lowest states are too close to rank with confidence.", "The Ni ions lie on a symmetry axis and, by a rough count from the net moment, may have their d level partly filled, and no run started from a Jahn–Teller distortion that alternates from ion to ion. So r²SCAN could have missed a gap that needs such a distortion, or an order of the orbitals or charges."]}, "run_times": {"this_property": ["The learned potential PET-OMat, first guess at the structure, which DFT may not use (4 atoms): 7 s on 4 vCPUs (Intel Xeon).", "The learned potential PET-OMat, screening and relaxations of candidate slabs, 3 runs (at most 96 atoms): from 51 s (1 face) to 2.6 min (12 faces) on 16 vCPUs (AMD EPYC), summing to 4.5 min.", "r²SCAN relaxation in a fixed cell, 6 runs (spin-polarised, cell with vacuum): from 66 s (12 atoms, 169 k-points, 5 steps) to 5.7 min (40 atoms, 42 k-points, 7 steps) on 16 vCPUs (AMD EPYC), summing to 15 min.", "r²SCAN single point, 8 runs (spin-polarised): from 36 s (20 atoms, 171 k-points, cell with vacuum) to 5.4 min (40 atoms, 90 k-points, cell with vacuum) on 16 vCPUs (AMD EPYC), summing to 16 min.", "r²SCAN single point, 3 runs (4 atoms, spin-polarised): from 52 s (3,971 k-points) to 1.9 min (4,617 k-points) on 4 vCPUs (AMD EPYC), summing to 4.6 min.", "Together these used 9.8 vCPU-hours.", "These runs were for 6 cuts of its faces together."]}}